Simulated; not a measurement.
{"formula": "HgZnSe2", "space_group": "Pnma", "property": "Bader charges", "method": {"name": "r²SCAN+rVV10, with Bader's analysis of the density", "program": "our DFT code", "known_error": "In our tests on over 100 crystals, our DFT code's and VASP's mean charges of an element differed by 0.01 e in the median, and by about 0.3 e at most, in perchlorates, where our DFT code's match a calculation with all the electrons."}, "notes": ["Sites are numbered by element in the order of the structure's list, and are given only where an element's atoms differ by 0.05 e or more.", "A Bader charge is not an oxidation state: in a salt it's usually smaller, and in an alloy it also counts how the atoms share the space.", "Our own script averages the atoms' charges, and gives any maximum of the density on a bond between two like atoms of a non-metal or metalloid to those atoms.", "The values leave out spin–orbit coupling.", "The remaining notes are on the crystal's structure and ground state.", "Without spin–orbit coupling, a narrow gap in r²SCAN+rVV10 of a compound of Sb, Te, Hg or Tl can be too wide as well as too narrow."], "caution": "The crystal's structure or ground state is in some doubt; see the notes after the results.", "structure": {"cell": {"a": 10.637, "b": 4.117, "c": 10.807}, "sites": [["Hg", "4c", 0.1343, 0.25, 0.1026], ["Zn", "4c", 0.0377, 0.25, 0.6283], ["Se", "4c", 0.3684, 0.25, 0.043], ["Se", "4c", 0.5058, 0.25, 0.6544]], "relaxed_in": "r²SCAN+rVV10", "starting_structure": "a calculated one from the Alexandria database"}, "values": {"mean_charges_e": {"Hg": 0.44, "Zn": 0.82, "Se": -0.63}, "charges_of_unlike_sites_e": {"Se1": -0.71, "Se2": -0.55}, "mean_basin_volumes_Å3": {"Hg": 28.6, "Zn": 15.9, "Se": 33.6}}, "ground_state": {"method": "r²SCAN+rVV10", "program": "our DFT code", "energy_above_hull_meV_per_atom": 148, "magnetic_order": "none"}, "notes_on_the_results": {"notes": ["The basins leave out 6% of the cell, where the density is under 0.001 electrons per bohr³.", "The remaining notes are on the crystal's structure and ground state.", "Another structure of this formula, one from Alexandria in space group I-42d, lies 132 meV per atom below the crystal."]}, "run_times": {"this_property": ["Our DFT code, r²SCAN+rVV10 single point with Bader charges (16 atoms, 84 k-points): 12 s on 16 vCPUs (AMD EPYC)."]}}